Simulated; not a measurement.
{"formula": "Sr2La2CoFeO8", "space_group": "Pm", "property": "lattice thermal conductivity", "of": {"temperature_K": 300}, "method": {"name": "harmonic phonons by finite displacements in r²SCAN+U", "program": "Our DFT code for the forces and phonopy 4.13 for the interpolation, with our own scripts for the force constants and sums", "known_error": "In our tests of r²SCAN, 11 of 136 crystals with a measured structure had an imaginary mode, and in 7 crystals whose lowest mode was at 20i to 73i cm⁻¹, VASP's lay within 9 cm⁻¹ of it."}, "notes": ["The remaining notes are on the crystal's structure and ground state.", "In our tests on oxides, the gap in r²SCAN with a U missed measured ones by 0.5 eV on average, and was about as often too wide as too narrow.", "r²SCAN+U can choose the wrong magnetic order, or give one to a crystal that really has none.", "With a U, an order of the d orbitals can distort a crystal far more than it really does."], "caution": "Some of these results are doubtful; see the notes after them.", "values": {"conductivity_W_per_m_K": null}, "structure": {"cell": {"a": 5.401, "b": 5.386, "c": 6.97, "beta": 112.72}, "sites": [["Sr", "1a", 0, 0, 0], ["Sr", "1b", 0.209, 0.5, 0.4233], ["La", "1a", 0.6993, 0, 0.4293], ["La", "1b", 0.4928, 0.5, 0.9924], ["Co", "1a", 0.35, 0, 0.7044], ["Fe", "1b", 0.8587, 0.5, 0.72], ["O", "1a", 0.2093, 0, 0.3756], ["O", "1a", 0.5338, 0, 0.0697], ["O", "1b", 0.0218, 0.5, 0.0341], ["O", "1b", 0.6791, 0.5, 0.3655], ["O", "2c", 0.1052, 0.2474, 0.7089], ["O", "2c", 0.6023, 0.25, 0.7163]], "relaxed_in": "r²SCAN+U (U = 2.3 eV on Co and 2.5 eV on Fe)", "starting_structure": "a calculated one from the Materials Project"}, "ground_state": {"method": "r²SCAN+U", "program": "our DFT code", "energy_above_hull_meV_per_atom": 20, "magnetic_order": "antiferromagnetic"}, "notes_on_the_results": {"notes": ["No conductivity was calculated, since the Boltzmann equation needs every phonon to be real.", "There are imaginary modes at 1 of the 8 wavevectors that were calculated. The lowest calculated mode is 41i cm⁻¹ at Γ. It has 65% of its kinetic energy on O and 31% on La, and moves the atoms mostly along b. O moves furthest. So the crystal would distort at 0 K, unless zero-point motion prevents it. Heat can make such a structure stable, which harmonic phonons can't show.", "Its d or f orbitals are ordered, and how its modes split depends on which of their states the search found.", "The remaining notes are on the crystal's structure and ground state.", "The crystal's relaxation began in space group Amm2 with 14 atoms in the primitive cell, and didn't keep that symmetry.", "Another structure of this formula, one from the Materials Project in space group Amm2, lies 19 meV per atom below the crystal."]}, "run_times": {"this_property": ["Our DFT code, r²SCAN+U single point, 215 runs (spin-polarised): from 99 s (28 atoms, 144 k-points) to 7.7 min (56 atoms, 72 k-points) on 16 vCPUs (AMD EPYC), summing to 16 h.", "Our DFT code, PBEsol+U single point, 2 runs (28 atoms, 32 k-points, spin-polarised): 38 to 70 s each on 4 vCPUs (AMD EPYC).", "Our DFT code, PBEsol+U single point (28 atoms, 128 k-points, spin-polarised): 36 s on 16 vCPUs (AMD EPYC).", "Our DFT code, PBEsol+U search for the lowest filling of the orbitals (28 atoms, 8 k-points, spin-polarised, light settings): 5.6 min on 4 vCPUs (AMD EPYC).", "Our DFT code, PBEsol+U relaxation, 2 runs (28 atoms, spin-polarised): 41 s (100 k-points, 2 steps) and 64 s (60 k-points, 8 steps) on 16 vCPUs (AMD EPYC).", "Our DFT code, PBEsol+U single point with band energies, 2 runs (28 atoms, 100 k-points, spin-polarised): 38 s (bands at 21 k-points) and 77 s (bands at 125 k-points) on 16 vCPUs (AMD EPYC).", "Our DFT code, PBEsol+U DFPT permittivity and Born charges with their ground state (28 atoms, 100 k-points, 864-point k-mesh for the field's response in a reduced basis, spin-polarised): 21 min on 32 vCPUs (Intel Xeon).", "phonopy, phonon spectrum and thermal properties from given force constants (14 atoms): 4 s on 4 vCPUs (AMD EPYC).", "phonopy, phonon density of states from given force constants (14 atoms): 2 s on 4 vCPUs (AMD EPYC).", "Together these used 268 vCPU-hours."]}}